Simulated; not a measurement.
{"formula": "CaCoCl4", "space_group": "Cmcm", "property": "electric field gradients and quadrupole couplings", "method": {"name": "r²SCAN+U+rVV10 (U = 2.3 eV on Co)", "program": "dft", "known_error": "In our tests on 74 crystals, none a known magnet or with a U, 83 quadrupole couplings lay typically 10% from the measured ones, but small ones can be far off, and in four salts with nearly degenerate d orbitals Fe's Mössbauer splittings were mostly 1.6 to 3 times too large."}, "notes": ["The gradients are for atoms at rest. Vzz is the tensor's principal value of largest size. A coupling is the size of eQVzz/h, for the isotope's tabulated quadrupole moment Q (Stone, IAEA, INDC(NDS)-0833, 2021). A site's number counts its element's sites in the structure's order.", "The gradients are those of the magnetic state, whose order, uneven filling of the orbitals or slight distortion can give a site a gradient or an asymmetry that the structure's symmetry forbids. Where it makes a site's atoms differ, the largest is given. An NQR line leaves out the hyperfine field of that order, which would split it.", "The remaining notes are on the crystal's structure and ground state.", "In our tests on five chlorides and bromides, the gap in r²SCAN with a U was up to 1.5 eV too narrow.", "r²SCAN+U+rVV10 can choose the wrong magnetic order, or give one to a crystal that really has none."], "caution": "The crystal's structure or ground state is in some doubt; see the notes after the results.", "values": {"sites": {"Ca": {"Vzz_1e21_V_per_m2": -1.79, "asymmetry": 0.75, "isotope": "43Ca", "quadrupole_coupling_size_MHz": 1.77, "highest_NQR_line_MHz": 0.357}, "Co": {"Vzz_1e21_V_per_m2": 3.99, "asymmetry": 0.32, "isotope": "59Co", "quadrupole_coupling_size_MHz": 40.5, "highest_NQR_line_MHz": 8.58}, "Cl1": {"Vzz_1e21_V_per_m2": 9.92, "asymmetry": 0.59, "Vzz_axis": "towards a neighbouring Co", "isotope": "35Cl", "quadrupole_coupling_size_MHz": 19.6, "highest_NQR_line_MHz": 10.3}, "Cl2": {"Vzz_1e21_V_per_m2": 8.25, "asymmetry": 0.62, "Vzz_axis": "towards a neighbouring Co", "isotope": "35Cl", "quadrupole_coupling_size_MHz": 16.3, "highest_NQR_line_MHz": 8.66}}}, "structure": {"cell": {"a": 7.455, "b": 9.752, "c": 8.511}, "sites": [["Ca", "4a", 0, 0, 0], ["Co", "4c", 0, 0.3781, 0.25], ["Cl", "8f", 0, 0.2755, 0.0125], ["Cl", "8g", 0.2373, 1.0053, 0.25]], "relaxed_in": "r²SCAN+U+rVV10 (U = 2.3 eV on Co)", "starting_structure": "a calculated one from the Alexandria database"}, "ground_state": {"method": "r²SCAN+U+rVV10", "program": "dft", "energy_above_hull_meV_per_atom": 70, "magnetic_order": "antiferromagnetic"}, "notes_on_the_results": {"notes": ["By Löwdin's projections, Cl1's p orbital along the axis of Vzz holds 1.77 electrons, and the two across it 1.91 each on average; Cl2's p orbital along the axis of Vzz holds 1.79 electrons, and the two across it 1.89 each on average. These counts move charge from anions to cations, so they compare only between sites with like neighbours, and to about 0.03 electron. In our tests an imbalance of under 0.2 electron followed the gradient poorly.", "The remaining notes are on the crystal's structure and ground state.", "The electrons with a U may settle in several states, and this is the lowest that a search found in this cell."]}, "run_times": {"this_property": ["r²SCAN+U+rVV10 single point with electric field gradients (24 atoms, 96 k-points, spin-polarised): 67 s on 16 vCPUs (Intel Xeon).", "r²SCAN+U+rVV10 single point (24 atoms, 96 k-points, spin-polarised): 1.7 min on 16 vCPUs (Intel Xeon).", "Together these used 45 vCPU-minutes."]}}